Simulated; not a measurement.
{"formula": "Sr3P6O6N8", "space_group": "P-3", "property": "band gap under pressure", "method": {"name": "r²SCAN, from cells of slightly less and more volume with the shape and atoms relaxed, at 0 K", "program": "dft", "known_error": "In our tests of r²SCAN on nine mostly stiff crystals without moments, the gap's dE/d ln V was on average 1.0 eV from the measured one and its dE/dP 7 meV per GPa, though a soft crystal's error per GPa can be many times that."}, "notes": ["The remaining notes are on the crystal's structure and ground state.", "The gap in r²SCAN is typically 20 to 30% too narrow, by our tests."], "structure": {"cell": {"a": 7.312, "c": 6.031}, "sites": [["Sr", "1a", 0, 0, 0], ["Sr", "2d", "1/3", "2/3", 0.1158], ["P", "6g", 0.176, 0.3982, 0.6104], ["O", "6g", 0.0739, 0.3641, 0.8387], ["N", "2d", "1/3", "2/3", 0.58], ["N", "6g", 0.0275, 0.3302, 0.3942]], "relaxed_in": "r²SCAN", "starting_structure": "a measured one from the Crystallography Open Database"}, "values": {"gap_slope_with_pressure_meV_per_GPa": 44.2, "gap_slope_with_log_volume_eV": -4.1, "least_direct_gap_slope_with_log_volume_eV": -4.1, "hydrostatic_bulk_modulus_GPa": 92.7}, "ground_state": {"method": "r²SCAN", "program": "dft", "energy_above_hull_meV_per_atom": 0, "band_gap_eV": 5.13, "magnetic_order": "none"}, "notes_on_the_results": {"notes": ["With 2% less and more volume (steps of 0.02 in ln V), and the shape and atoms relaxed, the pressure changes by +1.94 and −1.77 GPa, which is a bulk modulus of 92.7 GPa. Each 1% of volume changes a by 0.25% and c by 0.49%.", "The r²SCAN gap changes by +79 meV when squeezed and by −85 meV when stretched, so dE/d ln V is −4.10 eV and dE/dP is 44.2 meV per GPa.", "The gap stays direct, so the least direct gap has nearly the same slope."]}, "run_times": {"this_property": ["r²SCAN relaxation in a fixed cell, 5 runs (23 atoms, 150 k-points): from 9 s (2 steps) to 19 s (6 steps) on 16 vCPUs (AMD EPYC), summing to 67 s.", "r²SCAN single point with band energies, 3 runs (23 atoms, bands at 26 k-points): from 6 s to 8 s (both of those: 4×4×4 k-mesh) on 16 vCPUs (AMD EPYC), summing to 21 s.", "Together these used 23 vCPU-minutes."]}}